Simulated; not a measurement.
{"formula": "SrNiP", "space_group": "P6_3/mmc", "property": "optical response and colour of a metal", "method": {"name": "r²SCAN", "program": "dft", "known_error": "In our tests on 21 metals, its reflectance near 633 nm missed the measured one by 4 percentage points in the median, but by 19 to 28 in copper, TiN and AuAl₂, and in an earlier test by 38 in VN."}, "notes": ["The spectrum is that of independent particles, without local fields or spin–orbit coupling. The free electrons' damping isn't calculated, but taken as 0.1 eV. The transitions between bands are smeared by 0.1 eV, and their lifetimes, which would smooth peaks and dips, are left out.", "The lowest plasmon is taken as the first energy at which ε₁ rises through zero with an ε₂ under 2, or under 5 if that zero is sharp. The strongest peak of energy loss can lie far higher. Over 8 eV ε₁ often grazes zero, so the plasmon can be many eV wide, and another zero could have counted. Its energy hasn't been tested against measurement."], "caution": "The crystal's structure or ground state is in some doubt; see the notes after the results.", "structure": {"cell": {"a": 3.899, "c": 9.037}, "sites": [["Sr", "2a", 0, 0, 0], ["Ni", "2c", "1/3", "2/3", 0.25], ["P", "2d", "1/3", "2/3", 0.75]], "relaxed_in": "r²SCAN", "starting_structure": "a calculated one from the Alexandria database"}, "values": {"unscreened_plasma_energy_of_free_electrons_eV": 4.36, "least_unscreened_plasma_energy_over_polarisations_eV": 0.81, "polarisation_of_plasmon_and_onset": "across c", "lowest_plasmon_eV": 14.35, "interband_onset_eV": null, "reflectance_percent": {"450 nm": 33, "550 nm": 54, "633 nm": 50, "650 nm": 51}, "permittivity_at_633_nm": {"ε1": -0.38, "ε2": 6.7}, "dip_in_reflectance": {"wavelength_nm": 620, "reflectance_percent": 50}, "interband_ε2": {"0.5 eV": 0.85, "0.75 eV": 29, "1 eV": 19, "1.25 eV": 11, "1.5 eV": 7.0, "2 eV": 6.5, "3 eV": 4.9, "5 eV": 4.9}, "plasmonic_quality_−ε1/ε2_at_633_nm": 0.06, "colour_CIELAB": {"L*": 77, "a*": -10, "b*": 19, "C*": 22}, "sunlight_absorbed_by_an_opaque_piece_percent": 47, "daylight_through_a_10_nm_film_percent": 47, "width_of_hyperbolic_range_eV": 0.89, "absorption_of_a_small_sphere_in_water_um2_per_um3": {"400 to 700 nm": 34, "700 to 1350 nm": 5.2}, "mean_interband_ε2_from_800_to_2500_nm": 15}, "ground_state": {"method": "r²SCAN", "program": "dft", "energy_above_hull_meV_per_atom": 53, "magnetic_order": "none", "kind_of_order_is_decided_in_this_method": false}, "notes_on_the_results": {"notes": ["A reflectance is a flat surface's at normal incidence, and the colour is that of its mirror reflection in daylight. They and ε are means over polarisations. The film is free-standing, and the sunlight is AM1.5G. The sphere is far smaller than the wavelength, and a value for a range is a mean over photon energy. The dip is the lowest clear local minimum from 390 to 750 nm, and its place is only rough.", "The crystal is so anisotropic that the film is calculated from the whole tensor of ε, and not from its mean. The film's value is the daylight that passes through flat grains which are much wider than the wavelength, averaged over all their orientations, for unpolarised light that falls face on. A single crystal 10 nm thick would pass 42 to 56%, depending on its orientation. A film whose grains are far smaller than its thickness would pass 47%, by Bruggeman's effective medium. We haven't tested either model of the grains against a measured film, and grains of a size between them can give a value outside both.", "The free electrons' plasma energy is 4.36 eV (5.3 across c and 0.8 along c). The plasmon is given for light polarised across c, where the crystal conducts best. That polarisation's ε₁ first rises through zero at 2.85 eV, but with an ε₂ of 2.3 that is too damped to count as a plasmon. With such a loss a zero counts only if its width is under a fifth of its energy, and this one's width is 0.68 eV. The lowest zero that is sharp, or has little loss, is the plasmon at 14.35 eV.", "Up to 8 eV, the mean ε₂ of the transitions between bands has local peaks of 34 at 0.8 eV, 6.0 at 4.7 eV and 5.6 at 7.0 eV. For light polarised across c, the ε₂ of the transitions between bands is already over 1 at 0.3 eV, the lowest energy that is looked at, so no onset is given. A clear window, in which it stays under 1 just above the plasmon, is looked for only where the plasmon lies under 5 eV.", "At 633 nm, by axis, ε is −5.9 + 7.2i across c and 11 + 5.7i along c. Depending on the polarisation, it reflects 60% across c and 32% along c, a contrast of 28 points.", "Between 0.5 and 5 eV, a small sphere of it in water absorbs with its most prominent peak at 2.52 eV, where its cross-section for each volume is 67 μm² per μm³ and ε is −2.9 + 2.7i for the polarisation that absorbs most. The sphere's plasmon needs ε₁ near −3.5 and a small ε₂.", "From 0.96 eV to 1.85 eV the crystal is hyperbolic: ε₁ is negative for one polarisation and positive for another, and in both larger in size than ε₂. The loss matters least at 1.40 eV, where ε is −17 + 10i across c and 11 + 4.9i along c. Its lower end is set by the negative ε₁, and just beyond it ε is −36 + 37i across c. Its upper end is set by the negative ε₁, and just beyond it ε is −6.9 + 7.0i across c. The next widest such range is from 2.17 to 2.54 eV.", "The remaining notes are on the crystal's structure and ground state.", "The crystal lies 53 meV per atom above another structure of this formula, one built by analogy with a form of BaPdP, in space group Cmce."]}, "run_times": {"this_property": ["r²SCAN single point with independent-particle optics (6 atoms, 605 k-points, 89 bands, k·p interpolation between the k-points): 41 s on 4 vCPUs (Intel Xeon)."]}}